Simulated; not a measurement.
{"formula": "Pu2Br2F3", "space_group": "C2/m", "property": "magnetic ground state among collinear orders", "method": {"name": "r²SCAN+U (U = 1 eV on Pu)", "program": "dft", "known_error": "Our tests don't give its error for the magnetic order of a compound of Np or Pu, and it can choose the wrong order, or give one to a crystal that really has none."}, "notes": ["The moments are spins alone, and a site's is that within a sphere whose radius is about 0.4 of its atom's shortest bond.", "The values with spin–orbit coupling rest on a further run, with no atom moved and the spins started along c. All the others leave it out. A small change in an actinide's spin doesn't show that the coupling matters little.", "The moments on plutonium are the spins alone, without the orbital moment, which opposes the spin and is usually as large or larger. The real moments on plutonium, and their order, may be quite different, or they may vanish. With five 5f electrons plutonium's real moment is about 1 μB at most, and with six it is zero, so a larger spin here doesn't mean a larger real moment."], "caution": "Some of these results are doubtful; see the notes after them.", "structure": {"cell": {"a": 10.988, "b": 3.97, "c": 7.229, "beta": 116.68}, "sites": [["Pu", "4i", 0.351, 0, 0.7746], ["Br", "4i", 0.368, 0, 0.2189], ["F", "2a", 0, 0, 0], ["F", "4i", 0.1648, 0, 0.4261]], "relaxed_in": "r²SCAN+U (U = 1 eV on Pu)", "starting_structure": "a calculated one from the Alexandria database"}, "values": {"magnetic_order": "antiferromagnetic", "kind_of_order_is_decided_in_this_method": true, "net_moment_μB_per_formula_unit": 0.0, "site_moments_μB": {"Pu": [4.8, -4.8]}, "with_spin_orbit": {"sizes_of_spin_moments_μB": {"Pu": 4.63}}, "without_it_on_the_same_k_points": {"sizes_of_spin_moments_μB": {"Pu": 4.8}}}, "ground_state": {"method": "r²SCAN+U", "program": "dft", "energy_above_hull_meV_per_atom": 37}, "notes_on_the_results": {"notes": ["By their coarse meshes of k-points, the list's energies can be several meV off.", "Spins are parallel out to 3.43 Å, and opposed in all of the Pu–Pu pairs at 3.97 Å and in half at 4.09 Å. The spins form (010) layers 2.0 Å apart, two up and two down. The pairs that Br or F bridges at over 140° are Pu–F–Pu at 5.25 Å (180°), all opposed; and Pu–Br–Pu at 5.84 Å (141°), half opposed.", "This is the lowest state found from 14 collinear starts. The list's distances and energies, per Pu, are from rougher runs with fewer k-points, on the structure relaxed from parallel spins. With the full k-points, and relaxed only where that promised a gain, this state lies 1.5 meV per Pu below parallel spins. Relaxing this order promised next to no gain, so its structure is the one to which the parallel start relaxed. The list leaves out further states, from +1.3 up. In the list, the state at +136 is a metal.", "The electrons with a U may settle in several states, and this is the lowest that a search found in this cell."]}}